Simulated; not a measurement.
{"fragment": "BO", "formula": "BO", "face": "Mo(321)", "about": "Part of a network of reactions for the thermal atomic layer deposition of Mo on itself. The slab was cut from the crystal at rev-vdW-DF2's lattice (a = 3.149 Å), and is 8.2 Å thick, with its lowest 45% of atoms held. It has narrow (110) terraces, between close-packed steps. In rev-vdW-DF2's tests of this slab with Cl, CO and an adatom, a finer k-mesh than the energies' moved an energy of adsorption by up to 0.02 eV (0.9%), a wider cell (where the site was the same) by 0.010 eV (0.5%), and more held layers by 0.007 eV (0.4%), where the percentages are of those energies' mean size.", "method": "Plane-wave PAW DFT. rev-vdW-DF2 made the structures and vibrations, from starts that learned potentials proposed, and r²SCAN+rVV10, optB88-vdW and RPBE are single points on those structures. optB88-vdW is close kin to rev-vdW-DF2, so their agreement shows little, and RPBE has no dispersion, so it binds large fragments too weakly. A star marks what is adsorbed. Each fragment is alone in its cell on a clean face, where a film that grows is crowded and rough. Energies are electronic, with no zero-point energy unless they say so. The slab is Mo66, with its lowest 30 atoms held, in a cell of 1.11 nm² by 22.5 Å, with a dipole correction. Its k-mesh is 2×2 shifted for structures and 3×3 for energies, which are extrapolated from a Gaussian smearing of 0.2 eV. Each energy had a search for lower electronic states. rev-vdW-DF2's also tested for a magnet, and the other methods have spin only where it found one. Free molecules and solids were relaxed in rev-vdW-DF2 too, in cells and meshes of their own, and each method has one cutoff for them and the slab. Atoms count as bonded within 1.22 times the sum of their covalent radii plus 0.1 Å, and hollows of different stacking aren't told apart. Wavenumbers are with the slab held still, so by the reduced mass the stretch of a bond to one of its atoms is too low, by up to about half where that atom is much the lighter.", "search": "The learned potential PET-MAD relaxed 40 starts, which were made by docking it at random sites. It then tried 16 changes to the lowest. Another learned potential relaxed 48 more starts. DFT relaxed 3 of the proposed structures.", "known_errors": ["Against 9 binding energies of H, O and small molecules on Ru, Rh and Ir, derived from measurements, the mean absolute error was 0.33 eV (29% of the mean size) in rev-vdW-DF2, 0.49 (43%) in r²SCAN+rVV10, 0.33 (29%) in optB88-vdW and 0.29 (25%) in RPBE. In rev-vdW-DF2, all of them were too strong. RPBE's error is mostly that of NH₃ and two alkanes, which it binds too weakly or not at all. In rev-vdW-DF2, 7 differences between them of over 0.2 eV (0.61 on average) were 25% off, and 100% had the right sign. So rev-vdW-DF2 missed our pass mark (0.2 eV and 25%, with differences under 50% off and 85% right in sign). Trends between faces are barely tested. No measured case had a halogen, a precursor or a large ligand, or was on Mo or a compound.", "No measured case had B, Si, P, a bare cluster or a C–C scission, and the error in an energy of formation grows with each atom.", "A random 75 early fragments were searched again, about three times as hard and from another seed. In rev-vdW-DF2 that found a state over 0.1 eV lower (3% of a mean formation energy) in 6 of them, by at most 0.8 eV. The larger ones among them had had about 50 to 65 starts on PET-MAD, where later ones have 112."], "formation_energy_eV": {"reaction": "BH3(g) + H2O(g) → BO* + 2.5 H2(g)", "rev-vdW-DF2": -3.21, "r²SCAN+rVV10": -3.33, "optB88-vdW": -3.15, "RPBE": -2.63, "range": "0.70 eV, 23% of their mean size (0.18 eV without RPBE)", "signs": "agree"}, "in_rev-vdW-DF2": {"bonded": "B to 4 Mo; O to 2 Mo", "bonds_to_the_slab_Å": {"B1–Mo(s)": [2.29, 2.33, 2.48, 2.54], "O2–Mo(s)": [2.14, 2.32]}, "own_bonds_Å": {"B1–O2": 1.38}, "bader_charge_e": -1.02, "bader_charges_e": {"B1": 0.39, "O2": -1.41}, "work_function_eV": {"clean": 4.45, "with_it": 4.6}, "d_band_centre_of_the_bonded_atoms_when_clean_eV": -0.19, "largest_move_of_a_slab_atom_Å": 0.19, "wavenumbers_cm-1": "190 215 266 351 410 1056", "poses_and_their_eV_above_it_on_the_structures_mesh": [["B to 4 Mo; O to 2 Mo", 0.0], ["B to 4 Mo; O to 2 Mo", 0.27]], "structure_Å": "B1 0.00 0.00 0.39; O2 -0.97 -0.49 1.24; Mo(s) -1.09 0.40 -1.63; Mo(s) 0.98 -1.49 -1.40; Mo(s) 1.83 0.89 -0.65; Mo(s) -0.97 -2.25 0.04; Mo(s) -2.96 -0.34 0.06"}, "run_times": ["a search for a fragment's poses with the learned potential PET-MAD (68 atoms): 123 s on 16 vCPUs (AMD EPYC).", "relaxations with a learned potential, and not DFT (68 atoms): 7 s on one shared H100.", "rev-vdW-DF2 relaxation of a slab, 4 runs (66 to 68 atoms): 29 to 136 s each on 16 vCPUs (AMD EPYC, Intel Xeon).", "rev-vdW-DF2 single point on a slab, with a search for lower electronic states, 3 runs (66 to 68 atoms): 15 to 269 s each on 16 vCPUs (AMD EPYC).", "r²SCAN+rVV10 single point on a slab, with a search for lower electronic states, 2 runs (66 to 68 atoms): 109 to 125 s each on 16 vCPUs (AMD EPYC).", "optB88-vdW single point on a slab, with a search for lower electronic states, 2 runs (66 to 68 atoms): 31 to 47 s each on 16 vCPUs (AMD EPYC).", "RPBE single point on a slab, with a search for lower electronic states, 2 runs (66 to 68 atoms): 29 to 50 s each on 16 vCPUs (AMD EPYC).", "rev-vdW-DF2 force constants of an adsorbate by finite differences in the DFT code (68 atoms): 542 s on 16 vCPUs (Intel Xeon)."]}